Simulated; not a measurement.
{"formula": "In3AlSb4", "space_group": "P-43m", "property": "point defect", "of": {"defect": "Sb vacancy"}, "method": {"name": "r²SCAN+rVV10 supercell at one k-point, searched from several starting structures in PBEsol, corrected for its size, and set against HSE06's band edges", "program": "VASP 6.6.1, with our DFT code for the band edges and the permittivity, and pydefect 0.10.1 for the correction", "known_error": "Seven anion vacancies' levels were 0.6 eV from measured ones on average; formation energies were 0.5 eV off for Schottky and Frenkel pairs, nearly all in halides, and a like calculation of neutral oxygen vacancies was 0.8 eV off."}, "notes": ["Charges from +3 to −3 were calculated, in a supercell of 48 atoms whose images lie 11.1 Å apart. There, at one mean-value k-point, away from Γ, VASP relaxed 20 defect structures with PBEsol, and then, with r²SCAN+rVV10, the best at each charge that the defect held. A relaxation stops, often at its first step in the second functional, once it is predicted to gain under 4 meV more in the first or 8 meV in the second, and that gain is counted. One that runs out of steps may have up to 50 meV left. The size correction (after Kumagai and Oba) uses a static permittivity of 15.2.", "Only the nearest neighbours are listed, so longer bonds may be left out.", "The remaining notes are on the crystal's structure and ground state.", "Without spin–orbit coupling, a narrow gap in r²SCAN+rVV10 of a compound of Sb, Te, Hg or Tl can be too wide as well as too narrow.", "With spin–orbit coupling a gap in r²SCAN+rVV10 is usually too narrow, so it needn't be nearer the real one than the gap without."], "structure": {"cell": {"a": 6.427}, "sites": [["In", "3c", 0, 0.5, 0.5], ["Al", "1a", 0, 0, 0], ["Sb", "4e", 0.2415, 0.2415, 0.2415]], "relaxed_in": "r²SCAN+rVV10", "starting_structure": "an ordered model of a disordered alloy, made by putting other elements into a structure from the Materials Project or the Crystallography Open Database and relaxing it with the learned potential PET-OMat"}, "values": {"host_band_gap_eV": 0.84, "stable_charges": [1, -1], "further_charges_may_be_stable": true, "transition_levels": [{"charges": "+1/-1", "above_valence_band_eV": 0.38, "below_conduction_band_eV": 0.46}], "formation_energy_with_fermi_level_at_valence_band_top_eV": {"+3": 2.56, "+2": 2.61, "+1": 2.14, "0": 2.57, "-1": 2.9, "-2": 3.87, "-3": 4.77}, "formation_energy_with_fermi_level_in_mid_gap_eV": 2.48, "growth_for_these_energies": {"favours_the_defect": "most", "chemical_potentials_from_elements_at_0_K_eV": {"Sb": -0.4}, "in_equilibrium_with": ["the phases into which the crystal would decompose, in its place", "elemental In", "solid InAlSb₂ from Alexandria"]}, "opposite_growth": {"chemical_potentials_from_elements_at_0_K_eV": {"Sb": 0.0}, "in_equilibrium_with": ["the phases into which the crystal would decompose, in its place", "elemental Sb"], "adds_to_formation_energy_eV": 0.4}, "capture_of_a_carrier": {"charge_before": 0, "captures": "hole", "zero_phonon_line_eV": 0.43, "relaxation_energy_eV": 0.34, "mean_phonon_energy_meV": 8, "huang_rhys_factor": 42.3, "classical_barrier_to_nonradiative_capture_eV": 0.01, "emission_peak_if_radiative_eV": null, "emission_width_at_300_K_eV": null}}, "ground_state": {"method": "r²SCAN+rVV10", "program": "our DFT code", "energy_above_hull_meV_per_atom": 6, "magnetic_order": "none"}, "notes_on_the_results": {"notes": ["Aligned by the mean electrostatic potential, HSE06's valence-band top lies 0.14 eV below r²SCAN+rVV10's, and its conduction-band bottom 0.10 eV above r²SCAN+rVV10's, whose gap is 0.59 eV with the supercell's settings. These values leave out spin–orbit coupling, which narrows the ground state's gap by 0.21 eV. Unless it is said below, a deep level stays put while those edges move, so its depth changes by that edge's shift.", "The level (+1/−1) takes more than one electron at once, but there the charge 0 lies 0.05 eV higher, so near that a negative U isn't shown.", "At a charge of +1, its nearest Al (at first 2.69 Å away) moves about 0.6 Å outwards, and its 3 nearest In (at first 2.82 Å away) move by up to 0.5 Å outwards and 0.6 Å inwards. At a charge of −1, one In atom nearby moves 1.0 Å towards the site, and then has 3 Sb at 2.91 to 3.24 Å and 1 Al at 3.04 Å, while 2 other In atoms move 0.7 Å towards the site.", "At a charge of −3 it or the atoms near it can rearrange, but the best such structure that was found misses being stable by 0.20 eV where it comes nearest: one In atom nearby moves 1.1 Å towards the site, and then has 3 Sb at 2.93 to 3.20 Å, 1 Al at 3.06 Å and 2 In at 3.14 to 3.52 Å, while 2 other In atoms move 0.8 to 1.0 Å towards the site.", "These energies put the crystal 6 meV per atom above its competing phases of other formulas, which is within the functional's error, so it is taken as level with them, which narrows the chemical potentials' range or fixes them.", "At a charge of 0 the defect can capture a hole from the valence-band top, which frees 0.43 eV. The atoms then move, by 13.2 amu^½ Å in mass-weighted distance, and give 0.34 eV to phonons, so the emission peaks at 0.09 eV. By the forces that set off that motion, the phonons' mean energy is 8 meV, and so the Huang–Rhys factor is 42. That makes the band 0.12 eV wide at half its height in the cold, and 0.31 eV at 300 K. The two states' parabolas cross 0.01 eV up, which is the classical barrier to capture without light. Any error in HSE06's gap passes into these energies. This capture is at the level (+1/0), 0.43 eV above the valence-band top and 0.41 eV below the conduction-band bottom. That isn't among the levels above, since the state at a charge of 0 misses being stable by 0.05 eV where it comes nearest. In that state, with one unpaired electron and 43% of the atoms' spin on two In, one In atom nearby moves 1.0 Å towards the site, and then has 3 Sb at 2.92 to 3.04 Å and 2 In at 3.19 to 3.26 Å, while 2 other In atoms move 0.5 Å towards the site. Stiff modes rule the phonons' mean energy, so the Huang–Rhys factor is a lower bound. By these energies so much of what the capture frees goes to phonons that it would hardly give light, so its peak and width are only for information. In our tests in GaN, this method's emission peaks were 0.15 to 0.9 eV too low.", "The remaining notes are on the crystal's structure and ground state.", "Another structure of this formula, one built by analogy with a form of In₃GaSb₄, in space group I-42m, lies 5 meV per atom below the crystal."]}, "run_times": {"this_property": ["Our DFT code, r²SCAN single point, 2 runs (8 atoms): 11 s (32 k-points) and 18 s (128 k-points) on 4 vCPUs (Intel Xeon).", "Our DFT code, r²SCAN single point with band energies, 3 runs (8 atoms, 5×5×5 k-mesh): from 14 s (bands at 4 k-points) to 20 s (bands at 36 k-points) on 4 vCPUs (Intel Xeon), summing to 49 s.", "Our DFT code, HSE06 single point with band energies (8 atoms, 54 k-points, bands at 2 k-points): 29 s on 16 vCPUs (AMD EPYC).", "Our DFT code, r²SCAN DFPT Γ-point phonons, permittivity and Born charges with their ground state (8 atoms, 128 k-points, 128-point k-mesh for the density and further k-points of its own for the field's response): 39 s on 16 vCPUs (AMD EPYC).", "pydefect, finite-size charge corrections, 25 runs: 2 to 4 s each on 4 vCPUs, summing to 60 s.", "Its runs, timed or not, include those on the perfect crystal, and any on an element, but not those behind its hull of competing phases."]}}